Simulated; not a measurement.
{"formula": "Mg2CrRh5B2", "space_group": "P4/mbm", "property": "vacancy", "of": {"defect": "Rh vacancy", "site": ["Rh", "8j", 0.0711, 0.2176, 0.5], "charge": 0}, "method": {"name": "r²SCAN supercell, relaxed in a fixed cell", "program": "dft", "known_error": "In 25 pure metals the vacancy's energy was 0.3 eV from the measured one on average and up to 1.1 eV off; no alloy or metallic compound was checked, and of magnetic compounds only two oxides, whose O vacancies were 0.3 and 0.9 eV too high."}, "notes": ["It is in an antiferromagnetic supercell of 80 atoms that repeats every 11.0 Å.", "In the compound the chemical potential of Rh is at most its element's, and wherever it is lower, the vacancy costs less by as much.", "An element's sites are numbered in the order in which the structure lists them.", "The remaining notes are on the crystal's structure and ground state.", "r²SCAN can give a metal moments that are too large, or that the real one lacks, and can choose the wrong order."], "structure": {"cell": {"a": 9.399, "c": 2.897}, "sites": [["Mg", "4g", 0.1769, 0.6769, 0], ["Cr", "2a", 0, 0, 0], ["Rh", "2c", 0, 0.5, 0.5], ["Rh", "8j", 0.0711, 0.2176, 0.5], ["B", "4g", 0.3756, 0.8756, 0]], "relaxed_in": "r²SCAN", "starting_structure": "a calculated one from the Materials Cloud three-dimensional crystals database, as copied in the data set Massive Atomic Diversity"}, "values": {"formation_energy_with_its_atom_put_in_its_element_eV": 2.42, "the_same_with_no_atom_moved_eV": 2.69, "element_as": "fcc Rh (space group Fm-3m)", "change_of_net_moment_muB": 0.0}, "ground_state": {"method": "r²SCAN", "program": "dft", "energy_above_hull_meV_per_atom": 0, "magnetic_order": "antiferromagnetic"}, "notes_on_the_results": {"notes": ["Of the sites that DFT relaxed, the cheapest is Rh2.", "Relaxing moves the nearest atoms: 2 B by under 0.01 Å.", "A learned potential (PET-OMat) gave DFT its first guesses, and found no other low minimum by pushing the atoms around this vacancy. Also relaxed: Rh1, 0.21 eV higher (its largest move is Rh's 0.12 Å). That comparison is only on the relaxation's coarser k-points."]}, "run_times": {"this_property": ["The learned potential PET-OMat, relaxations of a supercell with a vacancy (79 atoms, 2 defect positions): 50 s on 16 vCPUs (AMD EPYC).", "r²SCAN relaxation in a fixed cell, 3 runs (3×3×3 k-mesh, spin-polarised): from 3.1 min to 8.3 min (both of those: 79 atoms, 5 steps) on 16 vCPUs, summing to 15 min.", "r²SCAN single point, 5 runs (spin-polarised): from 14 s (40 atoms, 54 k-points) to 6.7 min (79 atoms, 144 k-points) on 16 vCPUs (AMD EPYC), summing to 13 min.", "Together these used 7.7 vCPU-hours.", "Its runs, timed or not, include those on the perfect crystal, but not any shared ones behind its element's energy."]}}